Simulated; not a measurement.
{"formula": "AuAsF6", "space_group": "Ia-3", "property": "spin–orbit splittings at the band edges", "method": {"name": "r²SCAN with spin–orbit coupling", "program": "dft", "known_error": "In our tests on 11 semiconductors with no atom heavier than tellurium, r²SCAN's split-off energies were typically 5% under the measured ones (in Carrier and Wei, arXiv:cond-mat/0403409), while its gaps are usually too narrow, and its spin splittings have had only one test against measurement (Sakano et al., arXiv:1205.3005)."}, "notes": ["The bands, and so the gap, were made self-consistent with spin–orbit coupling, with no atom moved.", "The crystal has an inversion, which with time reversal keeps every level twofold, so no band's spins are split.", "The remaining notes are on the crystal's structure and ground state.", "With spin–orbit coupling a gap in r²SCAN is usually too narrow, so it needn't be nearer the real one than the gap without."], "caution": "Some of these results are doubtful; see the notes after them.", "values": {"r²SCAN_gap_without_the_coupling_eV": 1.08, "r²SCAN_gap_with_the_coupling_eV": 0.6, "valence_top_at": "Γ", "conduction_bottom_at": "Γ", "valence_spin_splitting_meV": 0, "valence_spin_splitting_coefficient_α_eV_Å": 0, "conduction_spin_splitting_meV": 0, "conduction_spin_splitting_coefficient_α_eV_Å": 0}, "structure": {"cell": {"a": 9.504}, "sites": [["Au", "8a", 0, 0, 0], ["As", "8b", 0.25, 0.25, 0.25], ["F", "48e", 0.1116, 0.1443, 0.3084]], "relaxed_in": "r²SCAN", "starting_structure": "a calculated one from the Open Quantum Materials Database"}, "ground_state": {"method": "r²SCAN", "program": "dft", "energy_above_hull_meV_per_atom": 63, "magnetic_order": "none"}, "notes_on_the_results": {"notes": ["Without the coupling, the valence edge at Γ is a threefold level. With it, the second pair of levels there lies 43 meV lower than the first, and the third 43 meV lower. The closest fit to one threefold level has a split-off energy of 43 meV, with the reverse of the coupling's sign in p orbitals. That doesn't count as a value, since without the coupling another level lies only 10 meV beyond it, and may be among those pairs.", "Without the coupling, the conduction edge isn't a threefold level that lies clear of the other bands, so it gets no split-off energy.", "The remaining notes are on the crystal's structure and ground state.", "The ground state's band edges weren't searched for again with spin–orbit coupling, so its gap with that may be too wide.", "In our tests on compounds of Rh, Ir, Pd, Pt or Au with oxygen or a halogen, so narrow a gap in r²SCAN was typically 45 to 65% narrower than HSE06's, which may itself be too wide."]}, "run_times": {"this_property": ["r²SCAN+SOC single point with band energies (32 atoms, 3×3×3 k-mesh, with a search for the band edges over many further k-points): 16 s on 16 vCPUs (AMD EPYC)."]}}